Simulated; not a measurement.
{"material": "amorphous SiO₂/largely crystalline HfO₂ with an oxide layer of 75% Zr and 25% Sn", "family": "dipole layers between amorphous silica and largely crystalline hafnia", "design": {"dopant": "Zr", "codopant": "Sn", "share": 25}, "added_cations_1e14_per_cm2": {"Sn": 1.81, "Zr": 5.44}, "method": "Learned potentials made this structure. NEP89 quenched the two films, and PET-MAD relaxed them, and then, with every mass set to 25 u, melted the middle of the stack at 5000 K, held it at 3200 K for 4.5 ps, cooled it to 1400 K in 9 ps and then to 100 K, and relaxed it. r²SCAN at 500 eV (PAW, Γ point, dipole correction) then relaxed it for up to 12 steps, towards 0.12 eV/Å. Atoms tagged 0 stayed where the potentials put them, and those tagged 2 moved as one body. The undoped stacks' and crystalline oxides' values were calculated beforehand in the DFT code, with the same PAW files. A threshold shift is the vacuum step of a blank, which is the same stack with a layer of HfO₂, less this stack's.", "check_against_measurements": "This method missed its check: for six elements, differences between mean shifts were 0.32 V off, where 0.25 was allowed and predicting no change gives 0.44. That supports a large change's direction, and not its size. The other quantities are unchecked. No measured shift was compared for Sn. No measured shift was compared for Zr.", "limits": "There is no silicon channel, gate metal or fixed charge, and the layer was put at the interface by hand. The potentials have no explicit long-range electrostatics. PET-MAD's energies favour large dipoles more than r²SCAN's do, so it probably exaggerates differences between layers. The slab's free faces can set its gap. The melt's height is fixed by an assumed volume for each oxide, which the added thickness mostly repeats.", "note": "This is one small glass. Its step scatters from glass to glass by 0.6 to 1.2 V, depending on the layer, so only the mean of many is a prediction. A state's shares are as the DFT code divides it among the atoms, and another division would give other shares.", "zero_of_the_shifts": "The blank only adds HfO₂ to HfO₂, which should shift nothing, yet its vacuum step lies 0.26 ± 0.05 V from that of the stack with no layer, for an unknown cause. So the zero of these shifts is unsure by about that much, and those from the blank were mostly more negative than the measured ones. This layer's mean shift is negative from the blank and positive from the stack with no layer, so the calculation doesn't show which way it moves a threshold.", "threshold_shift_of_all_cells_V": {"mean": -0.15, "standard_error": 0.069, "cells": 124, "mean_from_the_stack_with_no_layer": 0.107}, "r2SCAN": {"vacuum_step_hafnia_less_silica_eV": -1.045, "slab_gap_eV": 2.652, "highest_filled_state_shares": {"Si": 0.0, "O": 0.95, "Hf": 0.05, "Sn": 0.0, "Zr": 0.0}, "lowest_empty_state_shares": {"Si": 0.03, "O": 0.51, "Hf": 0.02, "Sn": 0.36, "Zr": 0.08}, "threshold_shift_V": 0.083, "largest_force_left_eV_per_angstrom": 0.676, "dopants": {"Sn": {"effective_coordination_number": 4.88, "oxygen_bond_angstrom": 2.04, "share_of_its_oxygens_on_Si": 0.4, "share_of_its_oxygens_on_Hf": 0.2}, "Zr": {"effective_coordination_number": 5.39, "oxygen_bond_angstrom": 2.095, "share_of_its_oxygens_on_Si": 0.24, "share_of_its_oxygens_on_Hf": 0.66}}, "Si_O_Si_bridges": 41, "oxygens_on_one_Si": 14, "O_O_bonds": 0}, "structure_from_the_learned_potentials": {"cell_angstrom": [10.5, 10.5, 29.0], "elements": "Si O Si O O Si Si O Si O O O O Si O Si O O O O Si O Si O O Si Si Si O O O O Si O O Si O O O Si O O O Si O Si O O O O O O O Si Si O O O O O O O Si Si Si O Si O O Si O O Hf Hf Hf Hf Hf O O O Hf Hf O Hf Hf O O O O O O Hf O O O O O O Hf Hf O Hf O O O O O O Hf O O O Hf O Hf O Hf Hf O O O O O Hf O Hf O O O O O Hf Hf O Hf Hf O O O O O O O O Sn Zr O O O O O O Zr O O Zr O O O Zr O Zr O Zr O Sn O O", "tags": "111100101001000000000101111000010101001010100010101100110001111111110011222122222111221121121212111112121112121222121121221212121221122121112122111111111111111111111111", "positions_angstrom": [[7.773, 5.072, 8.76], [2.494, 4.02, 10.13], [8.087, 5.833, 12.472], [10.231, 8.198, 9.6], [0.617, 8.298, 5.64], [5.634, 7.336, 8.32], [3.758, 3.175, 10.659], [6.863, 6.361, 8.77], [9.796, 6.695, 10.032], [8.092, 10.269, 7.716], [0.619, 5.64, 5.775], [4.918, 8.007, 9.604], [3.835, 1.949, 5.149], [0.667, 4.243, 6.606], [4.625, 6.351, 7.494], [8.202, 0.136, 6.122], [4.425, 3.103, 7.391], [7.179, 9.641, 5.31], [0.771, 4.534, 8.204], [8.822, 2.155, 8.35], [4.677, 1.736, 8.229], [5.084, 4.088, 10.37], [8.435, 2.931, 6.983], [2.384, 8.813, 9.586], [3.742, 2.933, 12.248], [0.435, 8.736, 14.734], [10.022, 3.327, 12.262], [1.352, 7.004, 6.236], [7.817, 1.752, 5.999], [5.42, 7.312, 5.148], [9.778, 3.491, 6.283], [9.206, 5.813, 8.784], [3.579, 0.453, 5.792], [6.582, 2.31, 11.66], [2.006, 3.444, 6.173], [3.599, 8.238, 10.568], [9.753, 10.49, 5.641], [1.272, 7.04, 7.869], [9.795, 8.801, 13.601], [5.799, 8.831, 5.714], [9.254, 4.696, 12.799], [2.869, 7.014, 5.687], [9.054, 2.023, 12.317], [7.788, 0.97, 8.764], [6.238, 1.427, 8.553], [0.658, 9.84, 6.137], [7.664, 4.122, 10.056], [2.009, 0.063, 5.583], [3.152, 6.839, 11.19], [0.725, 9.852, 7.746], [8.046, 0.583, 10.287], [8.687, 6.686, 11.208], [3.978, 0.544, 7.37], [3.627, 3.347, 5.995], [7.234, 4.917, 17.051], [0.79, 2.949, 13.208], [5.976, 8.555, 7.307], [4.214, 4.76, 5.396], [7.401, 4.099, 7.506], [3.933, 10.163, 19.009], [6.924, 3.565, 17.878], [0.014, 3.482, 10.707], [6.48, 3.834, 11.12], [0.988, 4.45, 9.822], [7.769, 1.186, 11.776], [2.567, 2.211, 15.807], [1.07, 8.505, 8.708], [4.432, 4.862, 18.444], [4.566, 9.791, 5.232], [4.319, 6.324, 5.892], [7.443, 10.437, 12.704], [0.657, 5.92, 10.446], [6.831, 4.387, 22.32], [9.418, 2.634, 23.419], [4.168, 9.636, 23.411], [7.858, 9.03, 14.041], [9.42, 9.634, 23.416], [8.272, 0.887, 23.844], [5.422, 6.135, 21.836], [2.7, 6.136, 22.031], [1.584, 4.387, 22.323], [8.052, 2.286, 19.204], [7.067, 6.232, 18.053], [6.076, 0.298, 16.286], [9.418, 6.133, 23.418], [5.462, 4.39, 23.795], [2.193, 6.812, 17.904], [1.475, 4.385, 20.334], [0.212, 7.889, 23.785], [8.78, 5.184, 16.541], [1.242, 5.118, 15.65], [1.585, 7.887, 22.315], [4.219, 7.005, 16.444], [8.27, 4.387, 23.847], [5.489, 1.568, 14.776], [0.211, 4.382, 23.792], [7.509, 6.977, 13.469], [0.446, 10.288, 15.394], [1.055, 6.122, 19.414], [8.934, 7.443, 17.203], [6.601, 1.013, 20.075], [6.834, 7.882, 22.316], [9.557, 0.961, 19.413], [2.697, 2.639, 22.035], [9.481, 9.233, 18.078], [4.991, 1.711, 17.532], [10.399, 7.765, 15.911], [0.173, 2.629, 21.837], [0.434, 9.734, 19.576], [7.952, 6.133, 22.025], [4.286, 7.276, 13.711], [5.419, 2.645, 21.835], [6.835, 0.887, 22.317], [2.697, 9.637, 22.023], [3.437, 8.448, 17.76], [5.461, 0.888, 23.784], [5.712, 9.591, 19.629], [0.908, 2.619, 19.478], [8.271, 7.88, 23.844], [4.46, 7.683, 19.311], [7.947, 2.638, 22.03], [3.021, 7.89, 23.842], [1.514, 4.295, 17.973], [4.168, 2.638, 23.421], [6.797, 7.889, 20.235], [1.582, 0.886, 22.317], [3.084, 2.452, 19.081], [3.021, 0.885, 23.842], [9.649, 3.447, 18.702], [0.17, 9.638, 21.831], [5.462, 7.887, 23.788], [2.967, 5.238, 16.713], [4.985, 3.057, 19.05], [3.021, 4.39, 23.852], [4.17, 6.137, 23.421], [5.786, 6.206, 19.626], [5.42, 9.632, 21.828], [1.488, 0.795, 20.255], [7.745, 1.282, 17.504], [0.895, 1.531, 17.714], [0.177, 6.132, 21.838], [6.334, 5.101, 15.741], [0.211, 0.882, 23.791], [7.944, 9.634, 22.034], [1.089, 1.532, 14.577], [2.93, 0.95, 17.604], [1.294, 7.98, 20.209], [9.848, 6.409, 18.658], [1.932, 8.434, 14.164], [7.49, 7.75, 15.827], [3.922, 1.88, 9.669], [5.738, 9.216, 14.627], [9.519, 0.548, 16.986], [10.026, 2.29, 15.681], [6.449, 4.256, 20.203], [3.802, 9.388, 13.782], [3.871, 9.996, 16.312], [6.722, 4.945, 12.267], [3.864, 4.462, 15.069], [10.465, 4.058, 16.662], [8.095, 10.346, 15.569], [3.975, 2.618, 14.246], [2.774, 0.722, 13.743], [5.746, 6.887, 15.071], [6.222, 9.432, 17.761], [2.572, 6.232, 13.039], [1.734, 9.599, 18.016], [3.896, 9.294, 11.786]]}, "structure_after_r2SCAN": {"cell_angstrom": [10.5, 10.5, 29.0], "elements": "Si O Si O O Si Si O Si O O O O Si O Si O O O O Si O Si O O Si Si Si O O O O Si O O Si O O O Si O O O Si O Si O O O O O O O Si Si O O O O O O O Si Si Si O Si O O Si O O Hf Hf Hf Hf Hf O O O Hf Hf O Hf Hf O O O O O O Hf O O O O O O Hf Hf O Hf O O O O O O Hf O O O Hf O Hf O Hf Hf O O O O O Hf O Hf O O O O O Hf Hf O Hf Hf O O O O O O O O Sn Zr O O O O O O Zr O O Zr O O O Zr O Zr O Zr O Sn O O", "tags": "111100101001000000000101111000010101001010100010101100110001111111110011222122222111221121121212111112121112121222121121221212121221122121112122111111111111111111111111", "positions_angstrom": [[7.829, 5.121, 8.686], [2.624, 4.196, 10.025], [8.205, 5.864, 12.319], [10.221, 8.248, 9.548], [0.617, 8.298, 5.64], [5.634, 7.336, 8.32], [3.864, 3.314, 10.516], [6.863, 6.361, 8.77], [9.83, 6.722, 9.885], [8.092, 10.269, 7.716], [0.619, 5.64, 5.775], [4.844, 7.809, 9.674], [3.835, 1.949, 5.149], [0.667, 4.243, 6.606], [4.625, 6.351, 7.494], [8.202, 0.136, 6.122], [4.425, 3.103, 7.391], [7.179, 9.641, 5.31], [0.771, 4.534, 8.204], [8.822, 2.155, 8.35], [4.677, 1.736, 8.229], [5.246, 4.125, 10.21], [8.435, 2.931, 6.983], [2.362, 8.667, 9.69], [3.87, 3.153, 12.116], [0.814, 8.876, 14.589], [10.169, 3.404, 12.144], [1.352, 7.004, 6.236], [7.817, 1.752, 5.999], [5.42, 7.312, 5.148], [9.778, 3.491, 6.283], [9.24, 5.896, 8.605], [3.579, 0.453, 5.792], [6.716, 2.394, 11.628], [2.006, 3.444, 6.173], [3.576, 8.127, 10.685], [9.753, 10.49, 5.641], [1.272, 7.04, 7.869], [10.235, 8.846, 13.391], [5.799, 8.831, 5.714], [9.39, 4.766, 12.68], [2.869, 7.014, 5.687], [9.221, 2.096, 12.276], [7.788, 0.97, 8.764], [6.238, 1.427, 8.553], [0.658, 9.84, 6.137], [7.835, 4.191, 10.016], [2.009, 0.063, 5.583], [3.047, 6.81, 11.566], [0.725, 9.852, 7.746], [8.13, 0.613, 10.269], [8.7, 6.699, 11.03], [3.978, 0.544, 7.37], [3.627, 3.347, 5.995], [7.658, 5.057, 16.673], [1.004, 3.158, 13.043], [5.976, 8.555, 7.307], [4.214, 4.76, 5.396], [7.401, 4.099, 7.506], [4.376, 10.324, 18.646], [7.339, 3.718, 17.496], [0.145, 3.481, 10.6], [6.611, 3.897, 11.02], [1.081, 4.515, 9.771], [7.925, 1.285, 11.723], [2.984, 2.533, 15.491], [1.088, 8.508, 8.703], [4.908, 4.973, 18.121], [4.566, 9.791, 5.232], [4.319, 6.324, 5.892], [7.64, 10.518, 12.627], [0.67, 5.961, 10.38], [7.312, 4.59, 21.89], [9.9, 2.837, 22.988], [4.649, 9.839, 22.981], [8.303, 9.112, 13.816], [9.902, 9.837, 22.986], [8.753, 1.09, 23.414], [5.903, 6.338, 21.405], [3.181, 6.339, 21.601], [2.066, 4.59, 21.892], [8.497, 2.618, 18.881], [7.475, 6.388, 17.65], [6.605, 0.496, 15.988], [9.899, 6.336, 22.988], [5.943, 4.593, 23.365], [2.639, 6.884, 17.64], [1.903, 4.574, 19.862], [0.693, 8.092, 23.354], [9.162, 5.336, 16.091], [1.81, 5.639, 15.001], [2.066, 8.09, 21.885], [4.646, 7.134, 16.236], [8.751, 4.59, 23.416], [5.785, 1.566, 14.419], [0.692, 4.585, 23.362], [7.746, 7.067, 13.299], [0.87, 10.472, 15.096], [1.368, 6.347, 19.133], [9.232, 7.763, 17.08], [6.967, 1.27, 19.623], [7.315, 8.085, 21.886], [10.016, 1.303, 19.141], [3.179, 2.842, 21.604], [9.836, 9.532, 17.864], [5.416, 1.853, 17.169], [10.743, 7.994, 15.812], [0.654, 2.832, 21.406], [0.86, 9.982, 19.238], [8.433, 6.336, 21.594], [4.669, 7.519, 13.637], [5.9, 2.848, 21.405], [7.316, 1.09, 21.886], [3.178, 9.84, 21.593], [3.816, 8.588, 17.484], [5.942, 1.091, 23.353], [6.169, 9.766, 19.256], [1.311, 2.807, 19.032], [8.753, 8.083, 23.414], [4.921, 7.864, 19.005], [8.428, 2.842, 21.6], [3.502, 8.094, 23.412], [1.889, 4.472, 17.383], [4.649, 2.841, 22.991], [7.306, 8.069, 19.781], [2.063, 1.09, 21.887], [3.512, 2.664, 18.658], [3.502, 1.088, 23.412], [10.096, 3.614, 18.085], [0.651, 9.841, 21.401], [5.943, 8.09, 23.357], [3.554, 5.385, 16.567], [5.442, 3.093, 18.759], [3.502, 4.593, 23.422], [4.651, 6.34, 22.99], [6.237, 6.375, 19.268], [5.902, 9.836, 21.398], [1.986, 1.011, 19.822], [8.171, 1.483, 17.2], [1.342, 1.589, 17.35], [0.658, 6.335, 21.408], [6.643, 5.188, 15.44], [0.693, 1.085, 23.36], [8.425, 9.837, 21.604], [1.51, 1.713, 14.296], [3.352, 1.062, 17.287], [1.728, 8.196, 19.8], [10.172, 6.553, 18.328], [2.333, 8.43, 14.132], [7.944, 7.924, 15.564], [3.929, 1.927, 9.667], [6.188, 9.336, 14.468], [9.94, 0.818, 16.685], [10.465, 2.528, 15.396], [7.024, 4.42, 19.787], [4.262, 9.644, 13.707], [4.192, 10.096, 15.965], [6.815, 4.998, 12.196], [4.164, 4.918, 14.514], [10.896, 4.392, 16.072], [8.575, 10.508, 15.28], [4.388, 2.806, 13.982], [3.171, 0.926, 13.51], [6.206, 7.069, 14.885], [6.671, 9.566, 17.378], [2.992, 6.448, 13.554], [2.147, 9.725, 17.667], [4.006, 9.278, 11.75]]}, "run_times": ["melt and quench of 2 cells with the learned potential PET-MAD, 64 runs (168 atoms): 4,384 to 7,392 s each on 4 vCPUs (AMD EPYC).", "r²SCAN relaxation, 128 runs (168 atoms): 112 to 1,447 s each on 16 vCPUs (AMD EPYC, Intel Xeon).", "HSE06 single point, 4 runs (168 atoms): 461 to 690 s each on 16 vCPUs (AMD EPYC, Intel Xeon)."]}